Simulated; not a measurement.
{"formula": "Y2RhIr3Si4", "space_group": "P-4m2", "property": "relaxed structure and formation energy", "method": {"name": "r²SCAN", "program": "dft", "known_error": "On alloys and other crystals with few anions or none in our tests, it missed measured formation enthalpies by 0.05 eV per atom and volumes by 1.5% on average. Its competing phases and elements may have used any of our builds. Put on one zero, their energies agreed within 0.13 meV per atom in nine of ten, but about one magnetic run in fifty ended in another state."}, "notes": ["A learned potential took the relaxation's first steps, and DFT finished it. No distortion of lower symmetry was looked for, except any that an order of spins or orbitals brings, so the crystal may be unstable against one.", "The values with spin–orbit coupling rest on a further run, with no atom moved. All the others leave it out.", "The hull is built from a list of measured and predicted phases of these elements, in the same method. Most of those were relaxed by a learned potential and then loosely by DFT, which in a few left the potential's cell as it was.", "In our tests the cohesive energies of 22 transition metals missed by 0.4 eV per atom on average, and a compound carries its elements' errors in proportion.", "The states at the Fermi level are averaged over about 0.1 eV.", "A label such as Ir1 counts that element's sites, in the structure's order.", "The formation energy is relative to hcp Y (ferromagnetic in r²SCAN, unlike the real metal; the moments lower that metal by about 40 meV per Y atom), fcc Rh, fcc Ir and diamond Si."], "values": {"formation_energy_eV_per_atom": -1.153, "energy_above_hull_meV_per_atom": 30, "cohesive_energy_eV_per_atom": 6.53, "band_gap_eV": 0.0, "states_at_fermi_level_per_eV_per_atom": 0.46, "unenhanced_sommerfeld_coefficient_mJ_per_K2_per_mol_of_atoms": 1.09, "density_g_per_cm3": 9.73, "volume_Å3_per_atom": 16.55, "magnetic_order": "none", "formation_energy_with_spin_orbit_eV_per_atom": -1.146, "band_gap_with_spin_orbit_eV": 0.0, "states_at_fermi_level_with_spin_orbit_per_eV_per_atom": 0.48, "dimensions_of_bonding": 3, "is_polar": false, "nearest_neighbours_Å": {"Ir–Si": 2.36, "Rh–Si": 2.41, "Y–Ir": 3.12}, "neighbours": {"Y": "6 Ir (4 at 3.12 and 2 at 3.23 Å), 8 Si (4 at 3.15 and 4 at 3.16 Å) and 2 Rh at 3.23 Å [1 more Si at 3.77 Å]", "Rh": "4 Si at 2.41 Å, 4 Ir at 2.91 Å and 4 Y at 3.23 Å", "Ir1": "4 Si at 2.41 Å, 4 Rh at 2.91 Å and 4 Y at 3.23 Å", "Ir2": "5 Si (1 at 2.36 and 4 at 2.41 Å) and 4 Y at 3.12 Å", "Si1 and Si2": "4 Ir at 2.41 Å, 4 Si at 2.91 Å and 4 Y at 3.16 Å", "Si3": "3 Ir (1 at 2.36 and 2 at 2.41 Å), 2 Rh at 2.41 Å and 4 Y at 3.15 Å [1 more Y at 3.77 Å]"}, "shortest_distances_of_other_pairs_Å": {"Ir–Ir": 3.86}, "lowest_mixture_of_other_formulas": [{"formula": "YIr2Si2", "space_group": "I4/mmm", "share_of_atoms": 0.5, "formation_energy_eV_per_atom": -1.175, "structure_is_from": "the Materials Project"}, {"formula": "YRhIrSi2", "space_group": "I-4m2", "share_of_atoms": 0.5, "formation_energy_eV_per_atom": -1.19, "structure_is_by_analogy": true}], "energy_above_that_mixture_meV_per_atom": 30}, "structure": {"cell": {"a": 4.109, "c": 9.802}, "sites": [["Y", "2g", 0, 0.5, 0.2546], ["Rh", "1a", 0, 0, 0], ["Ir", "1b", 0.5, 0.5, 0], ["Ir", "2g", 0, 0.5, 0.6293], ["Si", "1c", 0.5, 0.5, 0.5], ["Si", "1d", 0, 0, 0.5], ["Si", "2g", 0, 0.5, 0.8705]], "relaxed_in": "r²SCAN", "before_relaxation": {"source": "a calculated one from the Alexandria database", "space_group": "P-4m2", "cell": {"a": 4.137, "c": 9.843}, "sites": [["Y", "2g", 0, 0.5, 0.2553], ["Rh", "1a", 0, 0, 0], ["Ir", "1b", 0.5, 0.5, 0], ["Ir", "2g", 0, 0.5, 0.6284], ["Si", "1c", 0.5, 0.5, 0.5], ["Si", "1d", 0, 0, 0.5], ["Si", "2g", 0, 0.5, 0.8697]]}}, "notes_on_the_results": {"notes": ["Another structure of this formula, one built by analogy with a form of Nd₂Ru₃RhSi₄, in space group P-4m2 too but with its atoms arranged differently, lies 30 meV per atom below the crystal. That structure has a formation energy of −1.183 eV per atom and 16.4 Å³ per atom, and is listed with 10 atoms in its primitive cell. On its own mesh of k-points, that structure's gap is zero in r²SCAN.", "No lower state came from starting with parallel or opposed spins."]}, "run_times": {"relaxation_and_ground_state": ["The learned potential PET-MAD, first guess at the structure, which DFT may not use (10 atoms): 11 s on 4 vCPUs (AMD EPYC).", "r²SCAN single point, 10 runs: from 7 s (10 atoms, 216 k-points, light settings) to 67 s (20 atoms, 98 k-points, spin-polarised, light settings) on 4 vCPUs, summing to 4.3 min.", "r²SCAN single point, 2 runs (20 atoms, 108 k-points, spin-polarised, light settings): 15 to 22 s each on 16 vCPUs (AMD EPYC).", "r²SCAN relaxation (10 atoms, 256 k-points, 5 steps): 13 s on 16 vCPUs (AMD EPYC).", "r²SCAN single point with band energies (10 atoms, 256 k-points, bands at 148 k-points): 11 s on 16 vCPUs (AMD EPYC).", "r²SCAN single point with density of states (10 atoms, 147 k-points, 1,176-point k-mesh for the density of states): 10 s on 4 vCPUs (AMD EPYC).", "r²SCAN+SOC single point with density of states (10 atoms, 147 k-points, 1,176-point k-mesh for the density of states): 23 s on 16 vCPUs (AMD EPYC).", "Together these used 41 vCPU-minutes."]}}